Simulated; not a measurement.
{"formula": "V12GaSi3", "space_group": "Pmmm", "property": "orbital make-up of the electronic states", "method": {"name": "r²SCAN, with Löwdin's projections of the states", "program": "our DFT code", "known_error": "In our tests on 61 crystals, our DFT code and VASP agreed within 0.05 eV on a centre and 1 point on a share nine times in ten, but another choice of orbitals often changes a share by 10 to 60% of itself, and typically moves a centre by 0.1 eV, or by 0.3 for an early metal's d and 0.7 for a metal's p."}, "notes": ["Our DFT code projects the states on free atoms' orbitals, made orthogonal by Löwdin's method, and our own script averages over energy, so counts and shares are approximate.", "A shell's centre is the mean energy of the middle 80% of its filled states, over all its element's atoms, and its marks are the means around their 10% and 90% points. Its count includes its share of the bonds, so a formally empty shell has one too.", "Energies are from the Fermi level, and states are counted down to −17 eV. A shell may have gaps between its marks, so its centre is a mean and needn't be a level. Weight in a distant band can pull a mark far out, and the centre too.", "Densities of states are of both spins, and are converged to about 5%, except beside narrow peaks and in dips. Those at the Fermi level are averaged over about 0.1 eV, so beside a steep edge they take in its tail.", "The rest of the states lies in shells that aren't named, such as most elements' outer s, or in no orbital, as between the atoms. Most metals' empty p shells aren't projected on, so their neighbours' counts and shares take in part of that weight."], "caution": "The crystal's structure or ground state is in some doubt; see the notes after the results.", "values": {"filled_shells": {"V 3d": {"electrons_per_atom": 4.0, "centre_eV": -1.53, "lower_mark_eV": -3.8, "upper_mark_eV": -0.2}, "Ga 4s": {"electrons_per_atom": 1.2, "centre_eV": -7.33, "lower_mark_eV": -7.9, "upper_mark_eV": -4.5}, "Ga 4p": {"electrons_per_atom": 2.8, "centre_eV": -2.79, "lower_mark_eV": -4.9, "upper_mark_eV": -0.9}, "Si 3p": {"electrons_per_atom": 3.2, "centre_eV": -3.56, "lower_mark_eV": -5.1, "upper_mark_eV": -1.5}}, "states_at_the_fermi_level_per_eV_per_atom": 1.11, "mean_states_per_eV_per_atom_in_ranges_from_the_fermi_level": {"−1.5 to 0 eV": 1.15, "−0.3 to 0 eV": 1.49, "0 to 0.3 eV": 0.98, "0 to 1.5 eV": 0.64}, "shares_at_the_fermi_level_percent": {"V 3d": 87, "Si 3p": 3, "Ga 4p": 2, "the rest": 8}, "states_at_the_fermi_level_per_eV_per_atom_of_its_element": {"V 3d": 1.28, "Ga 4s": 0.018, "Ga 4p": 0.33, "Si 3p": 0.19}}, "structure": {"cell": {"a": 4.693, "b": 4.702, "c": 9.391}, "sites": [["V", "2i", 0.2428, 0, 0], ["V", "2j", 0.2508, 0, 0.5], ["V", "2r", 0, 0.5, 0.1276], ["V", "2r", 0, 0.5, 0.3734], ["V", "4v", 0.5, 0.2462, 0.2546], ["Ga", "1f", 0.5, 0.5, 0], ["Si", "1h", 0.5, 0.5, 0.5], ["Si", "2q", 0, 0, 0.2508]], "relaxed_in": "r²SCAN", "starting_structure": "a calculated one from the Alexandria database"}, "ground_state": {"method": "r²SCAN", "program": "our DFT code", "energy_above_hull_meV_per_atom": 14, "magnetic_order": "ferromagnetic"}, "notes_on_the_results": {"notes": ["Within 1.5 eV of the Fermi level the density of states, per eV and atom and averaged over about 0.1 eV, is highest (1.66) at −0.25 eV. It stays above half of that from −0.88 to +0.28 eV. Within 1.5 eV of the Fermi level it is lowest (0.40) at +0.50 eV.", "The remaining notes are on the crystal's structure and ground state.", "DFT often gives a metal weak moments that the real one lacks, so this one's may not be real."]}, "run_times": {"this_property": ["Our DFT code, r²SCAN single point with density of states (16 atoms, 256 k-points, 1,372-point k-mesh for the density of states, spin-polarised): 1.8 min on 16 vCPUs (AMD EPYC)."]}}